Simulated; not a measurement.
{"subject": "A step of wet etching: the Si–N bond of Si(NHSiH₃)₃–NH₂, attacked in water by HCl, with 3 further water molecules", "context": "The cluster is a free molecule that stands for one site of silicon nitride, with no lattice to hold it. The etchant is met in hydrochloric acid and the SC-2 clean. Clusters and etchants are crossed systematically, so this needn't be a workable etch, and one step's rate isn't a film's etch rate.", "cluster_smiles": "[SiH3]N[Si:1](N[SiH3])(N[SiH3])[NH2:2]", "etchant_smiles": "[ClH:3]", "numbered_atoms": "1 is the centre, 2 leaves it, and 3 or an atom like it attacks. Protons on N, O, S and halogens are free to move, so the names are of the starting forms.", "total_charge": 0, "method": {"search": "A learned potential (OrbMol-v2), with a correction for the solvent that we fitted to DFT, searched at random for the complexes, intermediates and saddles, with protons passing directly or by way of the other molecules. It kept only paths on which the named etchant breaks the named bond, though a water may bind the centre too, and which leave the cluster's other bonds whole. So an attack by another of the molecules, on another bond or on a capping group may be faster. Most of that search ran on a quicker network that we taught to copy the potential, which then refined the lowest. All structures are closed shells, so no path by way of radicals, or of the solid's own electrons and holes, was searched.", "structures_and_vibrations": "B3LYP-D4 in PySCF, in a C-PCM continuum of water with SMD's radii (but at least 2 Å for metals), then converged the lowest candidates, followed each saddle downhill to both its ends by relaxations in short steps, and gave the vibrations, by differences of its forces. Its basis is def2-SVP on H to F, and def2-TZVP on heavier atoms without the main groups' f functions, with diffuse functions on N, chalcogens and halogens. Every structure, vibration and energy here is from DFT or beyond. ", "energies": "Final energies are single points by PySCF, in the def2-TZVPD basis with density fitting, in SMD's continuum of water at 25 °C, with SMD18's radii for Br and I and at least 2 Å for each metal. Elements past Kr have def2's scalar-relativistic core potentials, and there is no other relativity, no spin–orbit coupling and no counterpoise correction. The second continuum is C-PCM, with 1.2 times the van der Waals radii (1.32 Å for H, and at least 2.4 Å for metals) and no surface tensions. The values in a vacuum are on the same structures. There most ions with two or more negative charges don't bind their last electrons, which only the basis holds in. CCSD(T) is a composite estimate of its basis limit in a vacuum, with ωB97M-V's solvation energy added: Hartree–Fock in quadruple zeta, MP2's correlation extrapolated from triple and quadruple zeta (both by PySCF), and Psi4's DLPNO-CCSD(T) less its local MP2 in triple zeta, with its normal cut-offs, but for a tight one on pairs and looser ones on triples. The bases are jun-cc-pV(n+d)Z for H, B to F and Al to Cl, cc-pwCVnZ for the d block, and aug-cc-pwCVnZ less its highest diffuse shell for the heavier p block, with core potentials from Cu on. The d block's outer cores and the heavier p block's d shells are correlated, and other cores are frozen. On 14 small reactions of ours, the local approximation was 0.014 eV (0.6% of their mean size) from canonical CCSD(T) on average, and at most 0.04 eV (3%), and bound every complex a little too weakly.", "charges_and_bond_orders": "Charges, Wiberg's bond orders (both in intrinsic atomic orbitals) and frontier levels are ωB97M-V's in SMD. Atoms are numbered by their lines in that point's own structure, and angles are in degrees.", "free_energies": "A free energy adds to each method's energy the zero-point and thermal terms of a rigid rotor and harmonic oscillator, with Grimme's free-rotor entropy for soft modes, at 1 mol/L. Each state is the lowest arrangement that was found for it, with no symmetry number or entropy of conformers, so values are for one bond. Changes of conformer and of hydrogen bonds, the moves of protons away from an intermediate's centre or within the reactants' and products' complexes, and a metal's uptake of water are all taken to be fast.", "barriers_and_rates": "The barrier is the largest rise in free energy along the path, from the separate reactants, their complex, or any intermediate that is reached before that rise's top. B3LYP-D4, with estimated thermal terms, judges which minima off the path are so reached. But where such a minimum seemed deep enough to raise the barrier, and its way in lay within about 30 kJ/mol of that top, ωB97M-V at 25 °C settles it for all methods. Every method's barrier is along the path that is lowest by ωB97M-V, which needn't be its own lowest. Rates are Eyring's, with no tunnelling or recrossing. The continuum is that of pure water at 25 °C at every temperature, which is a rough stand-in for a hot or concentrated bath, and its own entropy is counted in the energy. Bringing molecules together costs a gas's entropy here, so a barrier from the separate reactants probably grows too fast with temperature, by roughly 15 kJ/mol in 100 K, and these rates give no reliable activation energy."}, "known_errors": "These calculations missed their check against measurements, in every method. On 31 measured rates of molecules in water, ωB97M-V's barriers are 13 kJ/mol (17%) off on average, which is over a hundredfold in rate. It orders 49 of 53 clearly different pairs of molecules' rates rightly, but its differences are about as far off as the measured ones are large. Against 19 etch rates of Si, Ge and their compounds, each taken as one site's barrier, it's 27 kJ/mol (30%) off, and orders only 16 of 21 clear pairs rightly, so it doesn't predict selectivities. Its 22 activation energies are 30 kJ/mol (51%) too low on average. No molecule tested an oxidation, fluoride's attack on Si, or any bond of Si or Ge but Si–O, and nothing tested HfO₂, ZrO₂, a low-k film or any III–V compound but AlN. For Si–N bonds, ωB97M-V's barriers are 38 kJ/mol (40%) too low on average against six etch rates of silicon nitride, and they wrongly make it faster than silica in dilute HF. In our own tests, three new searches in place of the one, with an earlier and less thorough way of following them up, moved 102 barriers by 4 kJ/mol (6%) on average, 13 of them by over 10, and by at most 26. Converging and vibrating the structures again in a triple-zeta basis on every atom moved 21 smaller cases' barriers by 1.2 kJ/mol (1.4%) on average, and by at most 4. The forces leave out the grid's response. Adding it, on a finer grid, moved 34 structures' free energies by 0.3 kJ/mol on average (0.4% of a typical barrier), and by at most 3.", "separate_reactants": {"about": "The zero of every level is the cluster alone at 1 mol/L, and the etchant together with its waters at 1 mol/L, each in the continuum. That leaves out the coming together of Cl⁻ and H₃O⁺ from a dilute bath, whose free energy is +22 kJ/mol by ωB97M-V at 1 mol/L, from three waters round each.", "cluster": {"centre": "Si2", "centre's_charge": 1.76, "centre's_neighbours": [{"atoms": "Si2–N1", "group": "NH₂, which leaves", "length_ang": 1.716, "bond_order": 0.82, "charge": -1.05, "hydrogen_bonds_accepted": 0}, {"atoms": "Si2–N3", "group": "NH(Si)", "length_ang": 1.729, "bond_order": 0.73, "charge": -1.2, "hydrogen_bonds_accepted": 0, "angle_from_the_leaving_atom": 116}, {"atoms": "Si2–N5", "group": "NH(Si)", "length_ang": 1.72, "bond_order": 0.76, "charge": -1.19, "hydrogen_bonds_accepted": 0, "angle_from_the_leaving_atom": 109}, {"atoms": "Si2–N7", "group": "NH(Si)", "length_ang": 1.724, "bond_order": 0.75, "charge": -1.2, "hydrogen_bonds_accepted": 0, "angle_from_the_leaving_atom": 110}], "highest_filled_eV": -9.426, "lowest_empty_eV": 0.859}, "etchant_with_its_waters": {"molecules": "Cl⁻ + H₃O⁺ + 2 H₂O", "highest_filled_eV": -9.665}}, "mechanism": "associative: the centre takes a new group, and the bond breaks afterwards", "lowest_path_found": [{"point": "the reactants' complex", "molecules": "Si₄H₁₅N₄⁺ + Cl⁻ + 3 H₂O", "free_energy_at_25_C_kJ_per_mol": {"ωB97M-V": -35.2, "PBE0-D3(BJ)": -37.2, "r²SCAN-D4": -31.3, "LC-ωPBE-D3(BJ)": -38.3, "ωB97M-V in C-PCM": -40.4}, "energy_without_thermal_terms_by_ωB97M-V_kJ_per_mol": -88.7, "centre": "Si3", "centre's_charge": 1.77, "centre's_neighbours": [{"atoms": "Si3–N8", "group": "NH₃, which leaves", "length_ang": 1.825, "bond_order": 0.57, "charge": -0.81, "hydrogen_bonds_accepted": 0}, {"atoms": "Si3–N2", "group": "NH(Si)", "length_ang": 1.694, "bond_order": 0.82, "charge": -1.19, "hydrogen_bonds_accepted": 0, "angle_from_the_leaving_atom": 106}, {"atoms": "Si3–N4", "group": "NH(Si)", "length_ang": 1.7, "bond_order": 0.82, "charge": -1.19, "hydrogen_bonds_accepted": 0, "angle_from_the_leaving_atom": 107}, {"atoms": "Si3–N6", "group": "NH(Si)", "length_ang": 1.699, "bond_order": 0.82, "charge": -1.19, "hydrogen_bonds_accepted": 0, "angle_from_the_leaving_atom": 108}]}, {"point": "saddle 1", "what": "Between the two ends of its descents, Si3–Cl9 forms.", "unstable_mode_per_cm": "78i", "that_mode_mostly_changes": ["Si3–Cl9"], "free_energy_at_25_C_kJ_per_mol": {"ωB97M-V": 8.1, "PBE0-D3(BJ)": 16.7, "r²SCAN-D4": 19.2, "LC-ωPBE-D3(BJ)": 10.6, "ωB97M-V in C-PCM": 13.3}, "energy_without_thermal_terms_by_ωB97M-V_kJ_per_mol": -59.9, "centre": "Si3", "centre's_charge": 1.69, "centre's_neighbours": [{"atoms": "Si3–N8", "group": "NH₃, which leaves", "length_ang": 1.911, "bond_order": 0.5, "charge": -0.76, "hydrogen_bonds_accepted": 0}, {"atoms": "Si3–N2", "group": "NH(Si)", "length_ang": 1.709, "bond_order": 0.82, "charge": -1.17, "hydrogen_bonds_accepted": 0, "angle_from_the_leaving_atom": 96}, {"atoms": "Si3–N4", "group": "NH(Si)", "length_ang": 1.732, "bond_order": 0.75, "charge": -1.17, "hydrogen_bonds_accepted": 1, "angle_from_the_leaving_atom": 96}, {"atoms": "Si3–N6", "group": "NH(Si)", "length_ang": 1.707, "bond_order": 0.82, "charge": -1.17, "hydrogen_bonds_accepted": 0, "angle_from_the_leaving_atom": 96}, {"atoms": "Si3–Cl9", "group": "Cl", "length_ang": 2.788, "bond_order": 0.22, "charge": -0.65, "hydrogen_bonds_accepted": 1, "angle_from_the_leaving_atom": 179}]}, {"point": "intermediate 1", "what": "an adduct", "molecules": "Si₄H₁₅N₄Cl + 3 H₂O", "free_energy_at_25_C_kJ_per_mol": {"ωB97M-V": -3.4, "PBE0-D3(BJ)": 1.5, "r²SCAN-D4": 5.8, "LC-ωPBE-D3(BJ)": -5.2, "ωB97M-V in C-PCM": -0.3}, "energy_without_thermal_terms_by_ωB97M-V_kJ_per_mol": -74.6, "centre": "Si3", "centre's_charge": 1.62, "centre's_neighbours": [{"atoms": "Si3–N8", "group": "NH₃, which leaves", "length_ang": 1.945, "bond_order": 0.48, "charge": -0.77, "hydrogen_bonds_accepted": 0}, {"atoms": "Si3–N2", "group": "NH(Si)", "length_ang": 1.729, "bond_order": 0.78, "charge": -1.17, "hydrogen_bonds_accepted": 0, "angle_from_the_leaving_atom": 92}, {"atoms": "Si3–N4", "group": "NH(Si)", "length_ang": 1.73, "bond_order": 0.78, "charge": -1.17, "hydrogen_bonds_accepted": 0, "angle_from_the_leaving_atom": 92}, {"atoms": "Si3–N6", "group": "NH(Si)", "length_ang": 1.753, "bond_order": 0.72, "charge": -1.16, "hydrogen_bonds_accepted": 1, "angle_from_the_leaving_atom": 92}, {"atoms": "Si3–Cl9", "group": "Cl", "length_ang": 2.421, "bond_order": 0.42, "charge": -0.52, "hydrogen_bonds_accepted": 0, "angle_from_the_leaving_atom": 179}]}, {"point": "saddle 2", "what": "Between the two ends of its descents, Si3–N8 breaks.", "unstable_mode_per_cm": "104i", "that_mode_mostly_changes": ["Si3–N8"], "free_energy_at_25_C_kJ_per_mol": {"ωB97M-V": 20.2, "PBE0-D3(BJ)": 27.6, "r²SCAN-D4": 30.7, "LC-ωPBE-D3(BJ)": 21.9, "ωB97M-V in C-PCM": 24.4}, "energy_without_thermal_terms_by_ωB97M-V_kJ_per_mol": -34.8, "centre": "Si3", "centre's_charge": 1.61, "centre's_neighbours": [{"atoms": "Si3–N8", "group": "NH₃, which leaves", "length_ang": 2.726, "bond_order": 0.12, "charge": -0.84, "hydrogen_bonds_accepted": 0}, {"atoms": "Si3–N2", "group": "NH(Si)", "length_ang": 1.725, "bond_order": 0.75, "charge": -1.18, "hydrogen_bonds_accepted": 1, "angle_from_the_leaving_atom": 81}, {"atoms": "Si3–N4", "group": "NH(Si)", "length_ang": 1.708, "bond_order": 0.81, "charge": -1.17, "hydrogen_bonds_accepted": 0, "angle_from_the_leaving_atom": 80}, {"atoms": "Si3–N6", "group": "NH(Si)", "length_ang": 1.712, "bond_order": 0.8, "charge": -1.17, "hydrogen_bonds_accepted": 0, "angle_from_the_leaving_atom": 80}, {"atoms": "Si3–Cl9", "group": "Cl", "length_ang": 2.167, "bond_order": 0.69, "charge": -0.41, "hydrogen_bonds_accepted": 0, "angle_from_the_leaving_atom": 176}]}, {"point": "the products' complex", "molecules": "Si₄H₁₂N₃Cl + NH₃ + 3 H₂O", "free_energy_at_25_C_kJ_per_mol": {"ωB97M-V": -0.7, "PBE0-D3(BJ)": -1.0, "r²SCAN-D4": 3.9, "LC-ωPBE-D3(BJ)": -4.4, "ωB97M-V in C-PCM": 0.4}, "energy_without_thermal_terms_by_ωB97M-V_kJ_per_mol": -49.3, "centre": "Si3", "centre's_charge": 1.62, "centre's_neighbours": [{"atoms": "Si3–N8", "group": "NH₃, which leaves", "length_ang": 3.992, "bond_order": 0, "charge": -0.82, "hydrogen_bonds_accepted": 1}, {"atoms": "Si3–N2", "group": "NH(Si)", "length_ang": 1.705, "bond_order": 0.79, "charge": -1.19, "hydrogen_bonds_accepted": 1}, {"atoms": "Si3–N4", "group": "NH(Si)", "length_ang": 1.708, "bond_order": 0.79, "charge": -1.18, "hydrogen_bonds_accepted": 0}, {"atoms": "Si3–N6", "group": "NH(Si)", "length_ang": 1.706, "bond_order": 0.79, "charge": -1.19, "hydrogen_bonds_accepted": 0}, {"atoms": "Si3–Cl9", "group": "Cl", "length_ang": 2.103, "bond_order": 0.81, "charge": -0.39, "hydrogen_bonds_accepted": 0}]}], "barrier": {"at_25_C_kJ_per_mol": {"ωB97M-V": 55.4, "PBE0-D3(BJ)": 64.8, "r²SCAN-D4": 62.0, "LC-ωPBE-D3(BJ)": 60.2, "ωB97M-V in C-PCM": 64.8}, "range_over_the_methods_kJ_per_mol": 9.4, "that_range_as_percent_of_ωB97M-V's_barrier": 17, "by_ωB97M-V_it_runs": "from the reactants' complex to saddle 2", "its_parts_by_ωB97M-V_kJ_per_mol": {"energy_in_a_vacuum": 17.3, "the_continuum": 36.7, "zero_point_energy": -2.5, "thermal_enthalpy": -0.7, "minus_T_times_entropy": 4.7}, "the_same_rise_by_the_structures'_B3LYP-D4_kJ_per_mol": 77.4}, "rates": [{"celsius": 25, "barrier_by_ωB97M-V_kJ_per_mol": 55.4, "log10_of_the_rate_per_second_with_1_mol_per_L_of_etchant_with_its_parts_together": {"ωB97M-V": 3.1, "PBE0-D3(BJ)": 1.4, "r²SCAN-D4": 1.9, "LC-ωPBE-D3(BJ)": 2.2, "ωB97M-V in C-PCM": 1.4}}, {"celsius": 80, "barrier_by_ωB97M-V_kJ_per_mol": 55.7, "log10_of_the_rate_per_second_with_1_mol_per_L_of_etchant_with_its_parts_together": {"ωB97M-V": 4.6, "PBE0-D3(BJ)": 3.2, "r²SCAN-D4": 3.7, "LC-ωPBE-D3(BJ)": 3.9, "ωB97M-V in C-PCM": 3.2}}], "another_path": {"mechanism": "direct: no adduct of the new group was found to lie on the path", "points": ["the reactants' complex", {"point": "saddle 3", "what": "Between the two ends of its descents, Si3–Cl9 forms and Si3–N8 breaks.", "unstable_mode_per_cm": "129i", "that_mode_mostly_changes": ["Si3–N8"], "free_energy_at_25_C_kJ_per_mol": {"ωB97M-V": 22.4, "PBE0-D3(BJ)": 31.0, "r²SCAN-D4": 34.8, "LC-ωPBE-D3(BJ)": 24.2, "ωB97M-V in C-PCM": 29.1}, "energy_without_thermal_terms_by_ωB97M-V_kJ_per_mol": -30.1, "centre": "Si3", "centre's_charge": 1.62, "centre's_neighbours": [{"atoms": "Si3–N8", "group": "NH₃, which leaves", "length_ang": 2.693, "bond_order": 0.13, "charge": -0.84, "hydrogen_bonds_accepted": 0}, {"atoms": "Si3–N2", "group": "NH(Si)", "length_ang": 1.709, "bond_order": 0.81, "charge": -1.17, "hydrogen_bonds_accepted": 0, "angle_from_the_leaving_atom": 80}, {"atoms": "Si3–N4", "group": "NH(Si)", "length_ang": 1.719, "bond_order": 0.8, "charge": -1.16, "hydrogen_bonds_accepted": 1, "angle_from_the_leaving_atom": 80}, {"atoms": "Si3–N6", "group": "NH(Si)", "length_ang": 1.701, "bond_order": 0.8, "charge": -1.18, "hydrogen_bonds_accepted": 0, "angle_from_the_leaving_atom": 82}, {"atoms": "Si3–Cl9", "group": "Cl", "length_ang": 2.197, "bond_order": 0.65, "charge": -0.42, "hydrogen_bonds_accepted": 1, "angle_from_the_leaving_atom": 174}], "other_imaginary_modes_counted_as_real_per_cm": ["12i"]}, "the products' complex"], "barrier_at_25_C_kJ_per_mol": {"ωB97M-V": 57.6, "PBE0-D3(BJ)": 68.1, "r²SCAN-D4": 66.0, "LC-ωPBE-D3(BJ)": 62.5, "ωB97M-V in C-PCM": 69.5}}, "net_reaction": {"about": "That bond's reaction with the neutral reagent, between separate molecules in the continuum with no explicit water, each at 1 mol/L but for water, which is pure. Against eight measured equilibria, ωB97M-V's net reactions are 28 kJ/mol (109%) too favourable for the four in which HF replaces a borate's OH, and 6 (47%) off on average for the rest.", "smiles": "Cl + N[Si](N[SiH3])(N[SiH3])N[SiH3] >> N + [SiH3]N[Si](Cl)(N[SiH3])N[SiH3]", "free_energy_at_25_C_kJ_per_mol": {"ωB97M-V": -48.2, "PBE0-D3(BJ)": -51.4, "r²SCAN-D4": -50.2, "LC-ωPBE-D3(BJ)": -48.0, "CCSD(T)": -49.0, "ωB97M-V in C-PCM": -47.2}, "energy_without_thermal_terms_by_ωB97M-V_kJ_per_mol": -52.7}, "other_saddles_or_held_points": {"about": "These are the structures' own B3LYP-D4 energies, with no thermal terms, above the reactants' complex. None is on the paths above.", "list": [{"between": ["the reactants' complex", "an adduct"], "is_a_saddle": true, "energy_kJ_per_mol": 71.1, "changing_bonds_ang": ["Si–O 1.83", "N–H 1.59", "O–H 1.33", "O–H 1.11", "O–H 1.06"]}]}, "starts_in_the_search": 10092, "series": ["Si–NH₂, with NH₂ or NHSiH₃ on the centre, in which what changes is the number of NHSiH₃ groups on the centre", "Si(NHSiH₃)₃–NH₂ with each etchant"], "structures_ang": {"the separate cluster": ["N -1.683 1.967 0.838", "Si -0.598 0.756 0.290", "N 0.693 1.296 -0.725", "Si 1.184 0.576 -2.216", "N 0.126 0.011 1.661", "Si 1.791 -0.418 1.836", "N -1.451 -0.433 -0.621", "Si -1.485 -2.130 -0.303", "H -1.323 2.717 1.427", "H -2.371 2.342 0.186", "H 1.184 2.150 -0.459", "H 2.419 1.266 -2.667", "H 1.474 -0.873 -2.068", "H 0.166 0.707 -3.294", "H -0.473 -0.176 2.466", "H 2.691 0.764 1.925", "H 2.274 -1.250 0.705", "H 1.926 -1.196 3.094", "H -2.026 -0.116 -1.403", "H -2.265 -2.776 -1.390", "H -2.129 -2.464 0.996", "H -0.123 -2.722 -0.276"], "the reactants' complex": ["Si 2.124 1.360 0.371", "N 0.798 0.257 0.542", "Si -0.085 -0.453 -0.717", "N 0.311 0.203 -2.235", "Si 1.193 -0.593 -3.504", "N 0.072 -2.144 -0.710", "Si 1.184 -3.063 0.260", "N -1.839 -0.054 -0.408", "Cl -0.221 0.159 3.713", "O -0.632 2.945 2.348", "O -2.481 -1.215 2.087", "O -1.878 2.742 -0.076", "H 1.715 2.661 -0.220", "H 3.180 0.790 -0.502", "H 2.681 1.603 1.722", "H 0.479 0.117 1.514", "H 0.041 1.171 -2.424", "H 0.398 -1.670 -4.149", "H 2.439 -1.205 -2.980", "H 1.530 0.432 -4.519", "H -0.536 -2.690 -1.324", "H 1.063 -4.479 -0.161", "H 0.878 -2.960 1.709", "H 2.581 -2.605 0.059", "H -2.470 -0.392 -1.144", "H -2.162 -0.476 0.497", "H -1.419 2.836 0.797", "H -1.112 3.510 2.973", "H -0.533 2.078 2.812", "H -2.286 -2.165 2.061", "H -1.964 0.986 -0.331", "H -1.773 -0.829 2.660", "H -1.275 3.143 -0.720"], "saddle 1": ["Si -3.311 -1.677 0.257", "N -2.065 -0.734 1.016", "Si -0.512 -0.167 0.582", "N -0.415 1.044 -0.652", "Si -1.729 2.101 -1.090", "N 0.913 -1.053 0.891", "Si 1.417 -2.686 0.597", "N -0.323 1.026 2.064", "Cl -0.780 -1.946 -1.548", "O 3.512 0.391 -0.852", "O 1.949 2.335 0.353", "O 1.636 -0.303 -2.822", "H -3.728 -1.163 -1.066", "H -3.029 -3.128 0.166", "H -4.475 -1.525 1.178", "H -2.339 -0.472 1.965", "H 1.109 2.082 -0.099", "H -2.321 2.627 0.164", "H -2.796 1.426 -1.872", "H -1.191 3.220 -1.901", "H 1.606 -0.538 1.439", "H 0.335 -3.668 0.830", "H 2.482 -2.935 1.611", "H 2.035 -2.928 -0.728", "H -1.081 1.715 2.127", "H 0.550 1.567 1.995", "H -0.299 0.535 2.965", "H 4.293 0.790 -1.263", "H 0.119 0.726 -1.468", "H 3.044 1.139 -0.410", "H 2.098 3.263 0.121", "H 2.295 -0.126 -2.113", "H 0.998 -0.938 -2.437"], "intermediate 1": ["Si -1.124 1.642 -2.106", "N -1.110 0.364 -0.942", "Si 0.103 -0.726 -0.369", "N 0.469 -2.197 -1.204", "Si 1.420 -2.586 -2.596", "N 1.102 -0.234 0.985", "Si 2.842 -0.274 1.083", "N -1.168 -1.620 0.801", "Cl 1.702 0.392 -1.802", "O 0.603 2.605 1.196", "O -2.382 0.160 2.696", "O -2.064 2.714 1.760", "H -2.532 2.132 -2.111", "H -0.803 1.215 -3.490", "H -0.266 2.804 -1.764", "H -2.023 0.253 -0.501", "H -0.012 -3.020 -0.841", "H 1.178 -4.040 -2.820", "H 2.883 -2.416 -2.421", "H 1.010 -1.880 -3.835", "H 0.687 -0.446 1.895", "H 3.156 -0.543 2.513", "H 3.451 -1.351 0.268", "H 3.479 1.015 0.725", "H -0.734 -2.385 1.328", "H -1.947 -2.038 0.281", "H -1.593 -0.979 1.506", "H 0.788 3.005 0.333", "H 0.773 1.639 1.067", "H -1.948 0.148 3.562", "H -2.282 1.091 2.373", "H -1.107 2.721 1.500", "H -2.552 2.835 0.932"], "saddle 2": ["Si -2.051 -0.120 -1.932", "N -1.063 0.086 -0.517", "Si 0.647 -0.135 -0.511", "N 1.319 -0.356 1.044", "Si 2.191 0.724 2.081", "N 1.251 -0.917 -1.909", "Si 2.245 -0.355 -3.213", "N -0.113 -2.703 -0.004", "Cl 1.404 1.852 -0.928", "O -2.119 -0.684 2.223", "O -1.696 2.742 0.417", "O -1.667 1.923 3.032", "H -3.433 0.308 -1.600", "H -2.106 -1.523 -2.421", "H -1.514 0.729 -3.021", "H -1.501 -0.229 0.364", "H 1.145 -1.273 1.450", "H 3.502 1.139 1.521", "H 2.432 -0.020 3.343", "H 1.426 1.957 2.401", "H 1.012 -1.906 -1.967", "H 1.602 0.724 -4.004", "H 3.569 0.142 -2.761", "H 2.459 -1.525 -4.101", "H -0.700 -3.039 -0.770", "H -0.709 -2.705 0.827", "H 0.600 -3.421 0.150", "H -1.930 0.218 2.578", "H -1.381 -1.228 2.535", "H -1.419 1.881 0.019", "H -0.994 3.366 0.175", "H -1.637 2.306 2.120", "H -0.771 2.045 3.381"], "the products' complex": ["Si 0.252 -0.310 2.607", "N 0.408 -0.281 0.875", "Si -0.567 -1.170 -0.204", "N -1.757 -0.199 -0.951", "Si -2.411 1.330 -0.453", "N -1.305 -2.471 0.616", "Si -3.008 -2.658 0.898", "N 0.635 1.489 -2.928", "Cl 0.653 -1.947 -1.731", "O 1.556 2.079 -0.455", "O 4.140 1.279 -0.178", "O 3.322 -1.212 0.797", "H 1.113 0.774 3.139", "H -1.142 -0.087 3.067", "H 0.706 -1.611 3.157", "H 0.835 0.577 0.487", "H -2.174 -0.590 -1.799", "H -2.026 1.577 0.953", "H -3.890 1.297 -0.572", "H -1.914 2.454 -1.289", "H -0.710 -3.236 0.938", "H -3.179 -3.804 1.823", "H -3.767 -2.932 -0.349", "H -3.582 -1.435 1.512", "H 0.393 2.289 -3.518", "H -0.212 0.926 -2.825", "H 1.277 2.978 -0.226", "H 3.228 1.657 -0.272", "H 1.209 1.908 -1.394", "H 1.304 0.923 -3.454", "H 4.576 1.835 0.485", "H 2.356 -1.077 0.766", "H 3.681 -0.353 0.478"], "saddle 3": ["Si -1.230 0.084 3.467", "N -0.528 -0.739 2.111", "Si 0.200 -0.164 0.676", "N 1.890 -0.214 0.368", "Si 3.144 0.849 0.956", "N -0.801 -0.344 -0.688", "Si -2.486 -0.727 -0.687", "N 0.535 -2.813 0.323", "Cl 0.073 1.983 1.125", "O -1.382 2.895 -1.736", "O -0.230 1.242 -3.630", "O 2.192 0.269 -2.623", "H -1.743 -0.978 4.369", "H -2.359 0.964 3.078", "H -0.250 0.907 4.220", "H -0.523 -1.754 2.200", "H 2.227 -1.163 0.203", "H 4.423 0.130 0.733", "H 3.176 2.127 0.209", "H 3.014 1.154 2.403", "H -1.045 2.573 -0.879", "H -2.743 -2.097 -0.172", "H -2.964 -0.641 -2.088", "H -3.275 0.213 0.152", "H 0.890 -2.936 -0.628", "H 1.125 -3.387 0.931", "H -0.691 1.818 -2.974", "H -2.344 2.793 -1.674", "H -0.394 -3.241 0.331", "H -0.875 0.556 -3.859", "H -0.403 -0.091 -1.593", "H 1.332 0.606 -2.960", "H 2.047 0.127 -1.667"]}, "run_times": ["search by a learned potential (OrbMol-v2) plus a model of solvation (33 atoms): 825 s on 32 vCPUs (AMD EPYC).", "convergence of saddles, with the descents to their ends, by B3LYP-D4 in C-PCM water, in PySCF, 4 runs (33 atoms): 886 to 1,452 s each on 16 vCPUs (AMD EPYC, Intel Xeon).", "relaxation of the lowest candidates by B3LYP-D4 in C-PCM water, in PySCF, 4 runs (33 atoms): 565 to 909 s each on 16 vCPUs (AMD EPYC, Intel Xeon).", "vibrations by B3LYP-D4 in C-PCM water, in PySCF, 6 runs (33 atoms): 907 to 1,262 s each on 32 vCPUs (AMD EPYC, Intel Xeon).", "search by a learned potential (OrbMol-v2) plus a model of solvation, 3 runs (11 to 22 atoms): 124 to 445 s each on 16 vCPUs (AMD EPYC).", "relaxation of the lowest candidates by B3LYP-D4 in C-PCM water, in PySCF, 2 runs (20 to 22 atoms): 263 to 413 s each on 8 vCPUs (AMD EPYC, Intel Xeon).", "vibrations by B3LYP-D4 in C-PCM water, in PySCF, 2 runs (20 to 22 atoms): 444 to 476 s each on 16 vCPUs (AMD EPYC).", "relaxation of the lowest candidates by B3LYP-D4 in C-PCM water, in PySCF, 3 runs (2 to 11 atoms): 16 to 324 s each on 4 vCPUs (AMD EPYC, Intel Xeon).", "vibrations by B3LYP-D4 in C-PCM water, in PySCF, 3 runs (2 to 11 atoms): 7 to 170 s each on 4 vCPUs (AMD EPYC).", "search by a learned potential (OrbMol-v2) plus a model of solvation, 2 runs (2 to 4 atoms): 9 to 14 s each on 4 vCPUs (AMD EPYC).", "def2-TZVPD single points in PySCF, in four functionals in SMD water, and in ωB97M-V also in C-PCM and a vacuum, 6 runs (33 atoms): 710 to 958 s each on 8 vCPUs (AMD EPYC).", "def2-TZVPD single points in PySCF, in four functionals in SMD water, and in ωB97M-V also in C-PCM and a vacuum, 5 runs (2 to 22 atoms): 9 to 453 s each on 4 vCPUs (AMD EPYC, Intel Xeon)."]}